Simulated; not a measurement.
{"formula": "Ti3Ir2CuGaAl2", "space_group": "Amm2", "property": "Mössbauer parameters", "of": {"nucleus": "193Ir"}, "method": {"name": "r²SCAN", "program": "dft", "known_error": "These runs use the DFT code's usual PAW data, as the ground state did."}, "notes": ["The hyperfine field rests on the calculated magnetic order, leaves out its orbital and dipolar parts, which can be as large, and isn't given as a value. It has hardly been tested at this nucleus, and may be several times off.", "Spin–orbit coupling is left out, which can move the gradients at and beside Ir. In our tests it moved some heavy elements' by next to nothing, and Bi's in Bi₂Se₃ by over half.", "The gradients are those of the magnetic state, whose order, uneven filling of the orbitals or slight distortion can give a site a gradient or an asymmetry that the structure's symmetry forbids."], "caution": "The crystal's structure or ground state is in some doubt; see the notes after the results.", "structure": {"cell": {"a": 2.983, "b": 12.417, "c": 7.189}, "sites": [["Ti", "2a", 0, 0, 0], ["Ti", "4d", 0, 0.1914, 0.4177], ["Ir", "4e", 0.5, 0.1702, 0.1109], ["Cu", "2a", 0, 0, 0.6105], ["Ga", "2b", 0.5, 0, 0.3347], ["Al", "4e", 0.5, 0.1361, 0.7518]], "relaxed_in": "r²SCAN", "starting_structure": "a calculated one from the Open Quantum Materials Database"}, "values": {"sites": {"Ir": {"isomer_shift_mm_per_s": 1.24, "quadrupole_splitting_mm_per_s": 3.13, "Vzz_1e21_V_per_m2": 19.9, "asymmetry": 0.36, "Vzz_axis": "along a", "contact_hyperfine_field_T": null}}}, "ground_state": {"method": "r²SCAN", "program": "dft", "energy_above_hull_meV_per_atom": 28, "magnetic_order": "ferromagnetic", "kind_of_order_is_decided_in_this_method": false}, "notes_on_the_results": {"notes": ["The parameters are for atoms at rest. Velocities are for the γ ray of 73 keV. The splitting has the sign of eQVzz, for the ground level's tabulated quadrupole moment Q of +751 mb (Stone, IAEA, INDC(NDS)-0833, 2021).", "At Ir the calculation gives a contact hyperfine field of −0.7 T, counted as positive along the crystal's net spin moment.", "By Löwdin's projections in the DFT code, Ir's d orbitals hold 8.00 electrons, and dxy + dx²−y² − (dxz + dyz)/2 − dz² is +0.11, with z along the axis of Vzz. These counts move charge from anions to cations, so they compare only between sites with like neighbours, and to about 0.03 electron. A positive imbalance makes Vzz more positive, but uneven p orbitals, which aren't counted, often outweigh it.", "The isomer shift is against Ir metal, from the density at the nucleus by a straight line that is fitted to the measured shifts of 7 sites. So few sites make the known error itself unsure, and five of them are complex ions, which we calculated in salts of our own choice.", "The remaining notes are on the crystal's structure and ground state.", "The magnetic order is undecided, since the lowest states are too close to rank with confidence. DFT often gives a metal weak moments that the real one lacks, so this one's may not be real."]}, "run_times": {"this_property": ["r²SCAN single point with electric field gradients (9 atoms, 3,072 k-points, spin-polarised): 4.0 min on 16 vCPUs (Intel Xeon).", "r²SCAN single point with electric field gradients on a coarser k-mesh as a check (9 atoms, 1,440 k-points, spin-polarised): 2.0 min on 16 vCPUs (Intel Xeon).", "r²SCAN single point (9 atoms, 672 k-points, spin-polarised): 52 s on 16 vCPUs (AMD EPYC).", "Together these used 1.8 vCPU-hours."]}}